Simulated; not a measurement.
{"title": "A matched pair for the selective deposition of Ru: Ru(EtCp)(NC₄H₄), with no inhibitor, on oxidised Cu and on SiO₂", "precursor": "Ru(EtCp)(NC₄H₄) [(ethylcyclopentadienyl)(pyrrolyl)ruthenium]", "co-reactant": "H₂ [hydrogen]", "series": ["Selective deposition: Ru(EtCp)(NC₄H₄) [(ethylcyclopentadienyl)(pyrrolyl)ruthenium], with no inhibitor, on two surfaces. The first is each member in turn, and the second is amorphous SiO₂ with 4.1 OH per nm²", "Selective deposition: each precursor, with no inhibitor, on two surfaces. The first is Cu₂O(100) with 5.6 bridging OH per nm² (a model of copper's native oxide), and the second is amorphous SiO₂ with 4.1 OH per nm²"], "method": "Plane-wave PAW DFT, on periodic slabs. Learned potentials quenched any glass and proposed the poses and paths, and r²SCAN+rVV10 refined the lowest, so it gives the structures, bond lengths and charges. The other functionals' energies are single points on those structures, with hybrids only where the slab has a gap. A lower pose or path may exist, and only a few sorts of first reaction were searched.", "known_errors": "Such calculations failed our test of whether they predict a measured selectivity. A kinetic rule, which we fixed beforehand, turned their energies into a call of growth on one surface, on the other, or with no selectivity. It was right for 22 of 50 published cases (44%), where always saying “no selectivity” is right for 25. Of the 25 selective cases it got 6 and had 3 backwards, and it called 9 of the other 25 selective. Where all the functionals agreed it was right for 19 of 38. On 24 further cases it got 11, as does that same guess. This tests the slabs, the energies and that rule together, and says nothing of any one energy's accuracy. The simpler comparisons of rates that are given here weren't tested themselves, and neither they nor the methods' agreement should be read as a forecast of whether or where a film grows. Each surface is one small, ideal patch, which is taken to stay as it is. A rate is that of the most reactive site that was found, however scarce, so a face with few such sites can seem as reactive as one with many. Steps, grain boundaries, dirt, later reactions, the precursor's decomposition in the gas and the growth of nuclei are left out, so a ratio of first steps' rates isn't a film's selectivity. This method's transition states missed our check against measurements: r²SCAN+rVV10 put 18 of 19, mostly of small molecules on silicon and metals, lower against the gas than experiments do, and was off by 0.38 eV on average (76% of their mean size, or 3.7 decades in a rate at 250 °C), and rev-vdW-DF2 by 0.30 eV (59%). A second check judged r²SCAN+rVV10's mean errors by pass marks that we fixed beforehand. Its measurements are mostly of small molecules, and its desorptions mostly of weakly bound ones, near 200 K. The 55 free-energy barriers to desorption from metals were 22% off, mostly too high, which passes, but is no better than guessing one value for all (rev-vdW-DF2 was 30% off, mostly too low, and misses). Without Au and Ag r²SCAN+rVV10's error is 32%, which would miss. The 31 on bare oxides and graphite were 18% off, which passes (rev-vdW-DF2 was 29% off, and misses). The 20 prefactors of desorption were 1.5 decades off, mostly too high, which only just passes, but is no better than guessing one value for all. The 16 free-energy barriers to a first reaction on metals were 26% off, mostly too low, which misses (rev-vdW-DF2 was 26% off, mostly too low, and misses). The 14 free-energy barriers to a layer's decomposition on metals were 51% off, mostly too high, which misses, and is no better than guessing one value for all (rev-vdW-DF2 was 50% off, and misses). The worst was four times too high, in a perfect layer that left its fragments no free site, and 3 more layers gave no value. The 10 chances that a precursor reacts at a collision were 4.2 decades off, too high in 8, which misses, and is no better than guessing one value for all (rev-vdW-DF2 was 4.0 decades off, too high in 8, and misses). About half of those references are our estimates from the dose that saturates a face, whereas the calculation is for its best site. The 12 chances that H₂ or CH₄ reacts at a collision with a metal were 1.6 decades off, too high in 12, which passes (rev-vdW-DF2 was 1.0 decades off, too high in 10, and passes). The 43 full layers' densities were 27% off, which misses. On metals the outcome was right for 42 of 43 molecules that react on heating, and 18 of 27 that leave whole, which misses. Another 5 of its slowest cases hadn't ended. No rate was checked for a precursor of Mo, Ru or Hf, on a native oxide, or for any precursor on a layer. The SiO₂ slab isn't in its lowest form. The values here count from the slab as it was prepared, unless they say otherwise.", "definitions": "Energies are electronic ones, in eV, with no zero-point term. A binding energy, a top and a reaction energy count from the surface and the molecule apart, and are negative where they lie lower. A reaction's top is its highest saddle, or what stands in for one, and its products may lie higher still. Its barrier is that top above the whole molecule's bound state, as it's given. No barrier was searched between that state and the gas or a path's start, so the desorption barrier is taken as the binding's size. A reaction's values are those of the site where its path was followed, and its product may lie lower at another. A table of the fastest reaction's rates takes each method's own fastest at each temperature. A star marks what is bound to the surface, and ·H a molecule or ligand that has taken up a hydrogen.", "rates": {"about": "Rates are by transition-state theory, from each named method's energies on r²SCAN+rVV10's structures, with a value for each temperature. The spread is the range of the methods' logarithms. rev-vdW-DF2 and optB88-vdW are close kin, so their agreement shows little. Gases are ideal, with their translation, rigid rotation, symmetry number and spin. Calculated vibrations are r²SCAN+rVV10's harmonic ones, of the whole molecule and of the surface's light atoms that it engages. A small imaginary one counts as real, and any under 50 cm⁻¹ is raised to that. Estimated vibrations come from a rule of ours, which turns a gas's rigid motions into soft vibrations and is fitted to calculated ones, so their prefactors are only typical ones. On 919 calculated states, most of them outside that fit, it misses the free energy's thermal part by 12% on average (about 13-fold in a rate at 280 °C), and by far more with bulky ligands, so it's shifted to match a like calculated state where there is one. Where H₂ meets a precursor's fragment, the estimate for a top or an added product is instead the median of the like calculated ones, which misses those by 7% on average. Every site is taken to cover 0.2 nm², to match the calculated one, to ignore its neighbours and to trap each molecule that strikes it while it's empty. Desorption follows from that by detailed balance. “At once” marks a constant over kT/h, about 10¹³ s⁻¹, where this theory fails and no spread is given. A reaction's rate is how fast an unreacted site is converted for good, if that were its only reaction. A product can fall back until its by-product leaves, or until a further step uses it up, which is assumed to take a second. Only the time that a site spends unreacted is counted, so a rate can exceed that step's. The rate includes the wait for a molecule, so it can't exceed the collisions, and methods that all reach that limit may still differ on the barrier. Tunnelling, other conformers and a weakly bound molecule's free gliding are left out, so the spread isn't the whole error. These are single steps on an ideal face, and not rates of growth.", "celsius": [150, 250, 350], "pressures_Pa": {"precursor": 10, "co-reactant": 100}}, "surfaces": {"oxidised Cu": {"is": "Cu₂O(100) with 5.6 bridging OH per nm² (a model of copper's native oxide)", "note": "A real native oxide is disordered, can have Cu(II) at its top, and has the metal beneath it. This slab has none of those, and no Cu that lacks a bond.", "slab's_band_edges_from_the_vacuum_eV": {"r²SCAN+rVV10": {"highest_filled": -4.16, "lowest_empty": -3.0}, "HSE06-D3(BJ)": {"highest_filled": -4.9, "lowest_empty": -2.51}}}, "SiO₂": {"is": "amorphous SiO₂ with 4.1 OH per nm²", "note": "This is one patch of 1.5 nm² of one glass, whose sites differ from each other and from other patches'. It has strained small rings, and hollows about 5 Å deep.", "slab's_band_edges_from_the_vacuum_eV": {"r²SCAN+rVV10": {"highest_filled": -8.15, "lowest_empty": -1.93}, "HSE06-D3(BJ)": {"highest_filled": -9.09, "lowest_empty": -1.75}}}}, "precursor_on_the_clean_surfaces": {"oxidised Cu": {"cell": "1.43 nm², 120 atoms before the gas, 1×1 k-points and 540 eV", "whole_molecule": {"held_by": "1 hydrogen bond between its N and the face's H", "shortest_distances_Å": {"its N to the face's H": 1.82}, "bader_charge_of_the_bound_molecule_e": 0.02, "binding_energy_eV": {"r²SCAN+rVV10": -1.17, "rev-vdW-DF2": -0.97, "optB88-vdW": -1.22, "HSE06-D3(BJ)": -1.28, "spread": "0.31 eV (26%)"}, "vibrations": "calculated", "desorption": {"log10_prefactor_per_second_at_250_C": 18.0, "log10_rate_constant_per_second": {"r²SCAN+rVV10": [5.2, 7.7, 9.3], "rev-vdW-DF2": [7.7, 9.7, 11.0], "optB88-vdW": [4.7, 7.3, 9.0], "HSE06-D3(BJ)": [4.0, 6.7, 8.5], "spread": [3.7, 3.0, 2.5]}}}, "fastest_reaction_by_r²SCAN+rVV10_at_250_C": {"equation": "O–H* + Ru(EtCp)(NC₄H₄) → O–Ru(EtCp)* + pyrrole", "doubts": ["Some of these results are doubtful; see the notes after them."], "sort": "exchange of its NC₄H₄ with the face's O–H", "lengths_at_its_top_Å": {"O–H, parting": 1.31, "H–N, forming": 1.22, "Ru–O, forming": 2.21}, "barrier_eV": {"r²SCAN+rVV10": 1.32, "rev-vdW-DF2": 1.37, "optB88-vdW": 1.37, "HSE06-D3(BJ)": 1.69, "spread": "0.37 eV (28%)"}, "reaction_energy_with_the_by_product_in_the_gas_eV": {"r²SCAN+rVV10": 0.14, "rev-vdW-DF2": 0.28, "optB88-vdW": 0.06, "HSE06-D3(BJ)": 0.38, "spread": "0.32 eV (229%)"}, "desorption_barrier_of_the_by_product_eV": {"r²SCAN+rVV10": 0.33, "rev-vdW-DF2": 0.14, "optB88-vdW": 0.24, "HSE06-D3(BJ)": 0.26, "spread": "0.19 eV (58%)"}, "vibrations": "calculated", "log10_prefactor_per_second_at_250_C": 12.7, "notes_on_the_results": {"doubts": ["A stretch of its way has no located saddle, and a higher one may lie there."]}}, "log10_rate_of_the_fastest_reaction_per_site_per_second": {"r²SCAN+rVV10": [-2.9, -2.6, -2.4], "rev-vdW-DF2": [-5.9, -5.1, -4.5], "optB88-vdW": [-3.0, -2.7, -2.4], "HSE06-D3(BJ)": [-6.4, -5.1, -4.5], "spread": [3.5, 2.5, 2.1]}, "other_reactions": [{"equation": "Ru(EtCp)(NC₄H₄) → C₁₁H₁₂NRu* + H*, by C–H scission", "doubts": ["Some of these results are doubtful; see the notes after them."], "r²SCAN+rVV10": {"reaction_energy_eV": -0.99}, "notes_on_the_results": {"doubts": ["At 250 °C its product mostly falls back.", "Its reaction energy is that of a lower form of the product, to which no way was calculated."]}}, {"equation": "O–H* + Ru(EtCp)(NC₄H₄) → O–Ru(NC₄H₄)* + EtCpH", "r²SCAN+rVV10": {"reaction_energy_with_the_by_product_in_the_gas_eV": 1.15}, "notes_on_the_results": {"doubts": ["A path with a saddle 0.28 eV lower was passed over, for its poorer product or its other stages."]}}, {"equation": "Ru(EtCp)(NC₄H₄) → Ru(NC₄H₄)* + EtCp*", "r²SCAN+rVV10": {"reaction_energy_eV": 1.08}, "notes_on_the_results": {"doubts": ["At 250 °C its product mostly falls back."]}}]}, "SiO₂": {"cell": "1.45 nm², 101 atoms before the gas, 1×1 k-points and 540 eV", "whole_molecule": {"held_by": "2 hydrogen bonds between its N and the face's H", "shortest_distances_Å": {"its N to the face's H": 1.61}, "bader_charge_of_the_bound_molecule_e": 0.1, "binding_energy_eV": {"r²SCAN+rVV10": -1.49, "rev-vdW-DF2": -1.44, "optB88-vdW": -1.76, "HSE06-D3(BJ)": -1.63, "ωB97M-V": -1.49, "spread": "0.32 eV (21%)"}, "vibrations": "calculated", "desorption": {"log10_prefactor_per_second_at_250_C": 18.8, "log10_rate_constant_per_second": {"r²SCAN+rVV10": [2.0, 5.2, 7.4], "rev-vdW-DF2": [2.6, 5.7, 7.8], "optB88-vdW": [-1.1, 2.7, 5.3], "HSE06-D3(BJ)": [0.4, 3.9, 6.3], "ωB97M-V": [2.0, 5.3, 7.4], "spread": [3.7, 3.0, 2.5]}}}, "fastest_reaction_by_r²SCAN+rVV10_at_250_C": {"equation": "O–H* + Ru(EtCp)(NC₄H₄) → O–Ru(EtCp)* + pyrrole", "doubts": ["Its rate, and any one energy for its whole equation, let the by-product leave as the product takes its settled form, which has more bonds to the face. No barrier to that was searched for, so the rate is an upper limit."], "sort": "exchange of its NC₄H₄ with the face's O–H", "lengths_at_its_top_Å": {"O–H, parting": 1.65, "H–N, forming": 1.05, "Ru–O, forming": 2.64}, "barrier_eV": {"r²SCAN+rVV10": 1.04, "rev-vdW-DF2": 1.03, "optB88-vdW": 0.98, "HSE06-D3(BJ)": 1.23, "ωB97M-V": 1.16, "spread": "0.25 eV (24%)"}, "reaction_energy_with_the_by_product_in_the_gas_eV": {"r²SCAN+rVV10": 0.42, "rev-vdW-DF2": 0.45, "optB88-vdW": 0.11, "HSE06-D3(BJ)": 0.37, "ωB97M-V": 0.42, "spread": "0.34 eV (81%)"}, "vibrations": "calculated", "log10_prefactor_per_second_at_250_C": 12.6, "notes_on_the_results": {"doubts": ["A path with a saddle 0.73 eV lower was passed over, for its poorer product or its other stages."]}}, "log10_rate_of_the_fastest_reaction_per_site_per_second": {"r²SCAN+rVV10": [-3.6, -0.5, 0.1], "rev-vdW-DF2": [-3.3, -0.7, -0.1], "optB88-vdW": [-3.1, 1.0, 2.6], "HSE06-D3(BJ)": [-4.6, -0.4, 0.3], "ωB97M-V": [-3.5, -0.5, -0.2], "spread": [1.5, 1.7, 2.8]}, "other_reactions": [{"equation": "O–H* + Ru(EtCp)(NC₄H₄) → O–Ru(NC₄H₄)* + EtCpH", "doubts": ["Its rate, and any one energy for its whole equation, let the by-product leave as the product takes its settled form, which has more bonds to the face. No barrier to that was searched for, so the rate is an upper limit.", "Some of these results are doubtful; see the notes after them."], "r²SCAN+rVV10": {"reaction_energy_with_the_by_product_in_the_gas_eV": 1.74}, "notes_on_the_results": {"doubts": ["Another proposed path, which might be lower, came to nothing in DFT."]}}]}}, "co_reactant_on_the_clean_surface": {"oxidised Cu": {"cell": "1.43 nm², 120 atoms before the gas, 1×1 k-points and 540 eV", "whole_molecule": {"held_by": "no bond or hydrogen bond, going by distances", "shortest_distances_Å": {"its H to the face's Cu": 3.04}, "bader_charge_of_the_bound_molecule_e": -0.01, "binding_energy_eV": {"r²SCAN+rVV10": -0.09, "rev-vdW-DF2": -0.07, "optB88-vdW": -0.09, "HSE06-D3(BJ)": -0.1, "spread": "0.03 eV"}, "vibrations": "calculated", "desorption": {"log10_prefactor_per_second_at_250_C": 12.2, "log10_rate_constant_per_second": {"r²SCAN+rVV10": [12.2, 12.3, 12.2], "rev-vdW-DF2": [12.5, 12.4, 12.4], "optB88-vdW": [12.2, 12.2, 12.2], "HSE06-D3(BJ)": [12.1, 12.1, 12.1], "spread": [0.4, 0.3, 0.3]}}}, "fastest_reaction_by_r²SCAN+rVV10_at_250_C": {"equation": "OH* + H₂ → H* + H₂O", "sort": "condensation of its H–H with the face's O–H group", "lengths_at_its_top_Å": {"H–H, parting": 0.88, "H–O, forming": 1.52, "Cu–H, forming": 1.6}, "barrier_eV": {"rev-vdW-DF2": 1.06, "optB88-vdW": 1.12, "HSE06-D3(BJ)": 1.07}, "reaction_energy_with_the_by_product_in_the_gas_eV": {"r²SCAN+rVV10": 0.1, "rev-vdW-DF2": 0.08, "optB88-vdW": 0.18, "HSE06-D3(BJ)": 0.02, "spread": "0.16 eV (160%)"}, "desorption_barrier_of_the_by_product_eV": "The products lie under 0.1 eV higher apart than where the path ended, which may be a strained state.", "vibrations": "calculated", "log10_prefactor_per_second_at_250_C": 10.5}, "log10_rate_of_the_fastest_reaction_per_site_per_second": {"r²SCAN+rVV10": [-7.4, -5.2, -3.7], "rev-vdW-DF2": [-8.1, -5.8, -4.2], "optB88-vdW": [-8.5, -6.1, -4.4], "HSE06-D3(BJ)": [-7.8, -5.5, -4.0], "spread": [1.1, 0.9, 0.7]}, "other_reactions": [{"equation": "H₂ → H* + H*", "doubts": ["Some of these results are doubtful; see the notes after them."], "notes_on_the_results": {"doubts": ["At 250 °C its product mostly falls back.", "A stretch of its way has no located saddle, and a higher one may lie there.", "A path with a saddle 0.29 eV lower was passed over, for its poorer product or its other stages."]}}]}}, "co_reactant_on_what_the_precursor_leaves_at_250_C": {"oxidised Cu": {"the_fragment": "It's the product of O–H* + Ru(EtCp)(NC₄H₄) → O–Ru(EtCp)* + pyrrole. The fragment is taken as given. By r²SCAN+rVV10 at 250 °C and 10 Pa it forms at 10^-2.6 s⁻¹ for each site. That first reaction has doubts of its own. An atom that is called the face's may be the fragment's.", "cell": "1.43 nm², 136 atoms before the gas, 1×1 k-points and 540 eV", "whole_molecule": {"held_by": "no bond or hydrogen bond, going by distances", "shortest_distances_Å": {"its H to the face's O": 2.46}, "bader_charge_of_the_bound_molecule_e": -0.01, "binding_energy_eV": {"r²SCAN+rVV10": -0.12, "rev-vdW-DF2": -0.1, "optB88-vdW": -0.13, "HSE06-D3(BJ)": -0.14, "spread": "0.04 eV (33%)"}, "vibrations": "calculated", "desorption": {"log10_prefactor_per_second_at_250_C": 13.2, "log10_rate_constant_per_second": {"r²SCAN+rVV10": [12.8, 12.9, 12.9], "rev-vdW-DF2": ["at once", "at once", 13.1], "optB88-vdW": [12.7, 12.8, 12.8], "HSE06-D3(BJ)": [12.6, 12.7, 12.8], "spread": [null, null, 0.3]}}}, "fastest_reaction_by_r²SCAN+rVV10_at_250_C": {"equation": "Ru(EtCp)* + H₂ → RuH(EtCp)* + H*, with that H on an atom that held the fragment (one of its paths)", "doubts": ["Some of these results are doubtful; see the notes after them."], "sort": "scission of its H–H bond across the fragment's bond to the face", "lengths_at_its_top_Å": {"H–H, parting": 1.07, "H–O, forming": 1.24, "Ru–H, forming": 1.77}, "bader_charge_of_the_gas's_atoms_at_its_end_e": 0.29, "reaction_energy_eV": {"r²SCAN+rVV10": -0.33, "rev-vdW-DF2": -0.2, "optB88-vdW": -0.16, "HSE06-D3(BJ)": -0.45, "spread": "0.29 eV (88%)"}, "vibrations": "calculated and estimated", "log10_prefactor_per_second_at_250_C": 10.7, "notes_on_the_results": {"doubts": ["By r²SCAN+rVV10 at 250 °C its product mostly falls back, so its rate rests on the assumed further step, and would be higher if that is quicker.", "A path with a saddle 0.12 eV lower was passed over, for its poorer product or its other stages.", "Its reaction energy is that of a lower form of the product, to which no way was calculated."]}}, "other_reactions": [{"equation": "Ru(EtCp)* + H₂ → RuH(EtCp)* + H*, with that H on an atom that held the fragment (one of its paths)", "doubts": ["Some of these results are doubtful; see the notes after them."], "r²SCAN+rVV10": {"reaction_energy_eV": -0.33}, "notes_on_the_results": {"doubts": ["At 250 °C its product mostly falls back.", "Its reaction energy is that of a lower form of the product, to which no way was calculated."]}}, {"equation": "Ru(EtCp)* + H₂ → RuH* + EtCpH", "doubts": ["Some of these results are doubtful; see the notes after them."], "r²SCAN+rVV10": {"reaction_energy_with_the_by_product_in_the_gas_eV": 2.67}, "notes_on_the_results": {"doubts": ["At 250 °C its product mostly falls back.", "The total spin changes on its way, and that crossing wasn't calculated."]}}]}}, "comparison": {"about": "These are calculated steps on ideal slabs, and no forecast of whether or where a film grows, even where the methods agree. A rule that we built on such steps called 22 of 50 published cases of selective deposition rightly (44%), where always saying “no selectivity” gets 25. What follows comes from the same states as the rates above. The precursor's uptake is how often an empty site gains it for at least a second. Where the bound molecule stays that long, every collision is assumed to count, less any that a calculated saddle before that state turns back. Otherwise it's the collisions times the chance of its likeliest reaction that leaves its central atom there. It has a range where a product can fall back or carry that atom off, or where the whole molecule, if it ignored its neighbours, would fill most sites but leaves within a second, as the further step that uses that state up takes a second or no time. Where r²SCAN+rVV10 has a by-product leave within that second, its calculated exit is the further step, and gives no range.", "log10_of_the_precursor's_uptake_on_oxidised Cu_over_that_on_SiO₂": {"r²SCAN+rVV10": ["-7.1 to -1.4", -2.1, -2.5], "rev-vdW-DF2": ["-10.1 to -4.2", -4.4, -4.4], "optB88-vdW": [-7.1, "-6.8 to -5.2", -5.1], "HSE06-D3(BJ)": ["-10.1 to 5.0", "-9.2 to -5.1", -4.8], "spread": [12.1, 7.1, 2.6]}, "at_250_C": "By r²SCAN+rVV10, on oxidised Cu the precursor is taken up by reacting (O–H* + Ru(EtCp)(NC₄H₄) → O–Ru(EtCp)* + pyrrole), at about 10^-3 s⁻¹. On oxidised Cu part of that reaction's way has no calculated top, so the rate may be too high. On SiO₂ the precursor is taken up by reacting (O–H* + Ru(EtCp)(NC₄H₄) → O–Ru(EtCp)* + pyrrole), at about 10^0 s⁻¹. On SiO₂ part of that reaction's way has no calculated top, so the rate may be too high. On SiO₂ that reaction may have an easier way than the one that is given, so the rate may be too low. Its calculated uptake is at least tenfold faster on SiO₂ by all 4 methods."}, "run_times": {"about": "Measured hours of all the calculations that this pair draws on, most of which other records share. A card is a GPU.", "programs": ["dft", "dft", "PET-MAD-S 1.6.0", "dft-python", "simple-dftd3 1.7"], "r²SCAN+rVV10": {"core_hours": 1121.81}, "rev-vdW-DF2": {"core_hours": 36.23}, "optB88-vdW": {"core_hours": 44.9}, "HSE06-D3(BJ)": {"core_hours": 380.08, "card_hours": 0.07}, "ωB97M-V": {"core_hours": 298.14, "card_hours": 0.01}, "searches, and other runs": {"core_hours": 530.03, "card_hours": 0.35}}}